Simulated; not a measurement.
{"formula": "Ba2TeO5", "space_group": "C2", "property": "second-order optical susceptibility", "method": {"name": "r²SCAN perturbation theory to third order, for the electrons at low frequency with the ions held", "program": "The DFT code, with our own scripts for the figures over directions", "known_error": "In our tests on 17 crystals with gaps over 1.5 eV in r²SCAN, a main entry was typically 15% from the one measured with infrared light and at worst 3 times it, in NaNO₂, and small entries were far rougher."}, "notes": ["The response has local fields but no excitons, and keeps r²SCAN's own gap, which is about 3.0 eV on its k-mesh, though a mesh can miss the band edges.", "d is half of χ⁽²⁾, in Voigt's notation with x along a, y along b and z normal to both. Symmetry, and Kleinman's at low frequency, gives the entries that aren't listed, and all change sign in the inverted crystal.", "A powder's d is Kurtz and Perry's root mean square over orientations, which ignores phase matching. The largest d is a size, without its sign.", "The values leave out spin–orbit coupling.", "The remaining notes are on the crystal's structure and ground state.", "The gap in r²SCAN is typically 20 to 30% too narrow, by our tests."], "caution": "The crystal's structure or ground state is in some doubt; see the notes after the results.", "structure": {"cell": {"a": 11.067, "b": 5.206, "c": 6.698, "beta": 122.28}, "sites": [["Ba", "4c", 0.2209, 0, 0.7391], ["Te", "2a", 0, 0.9785, 0], ["O", "2a", 0, 0.6226, 0], ["O", "4c", 0.0337, 0.1015, 0.2889], ["O", "4c", 0.202, 0.0001, 0.1255]], "relaxed_in": "r²SCAN", "starting_structure": "a calculated one from the Alexandria database"}, "values": {"powder_d_pm_per_V": 0.88, "largest_d_with_pump_and_harmonic_polarised_alike_pm_per_V": 1.48, "light_polarised_for_that_d": "at θ = 59° from z and φ = 52° from x", "d_pm_per_V": {"d22": 0.9, "d16": 0.58, "d23": 0.54, "d14": 0.54}, "refractive_indices_for_light_polarised": {"along b": 1.684, "at θ = 24° from z and φ = 0° from x": 1.738, "at θ = 66° from z and φ = 180° from x": 1.755}, "miller_ratio_pm_per_V": 0.114}, "ground_state": {"method": "r²SCAN", "program": "dft", "energy_above_hull_meV_per_atom": 101, "magnetic_order": "none"}, "notes_on_the_results": {"notes": ["Miller's ratio is the powder's d over the cube of the mean linear susceptibility. The run bounds its own numerical error at 0.01 pm/V in an entry of d.", "The remaining notes are on the crystal's structure and ground state.", "Another structure of this formula, one from OQMD in space group C2/c, lies 63 meV per atom below the crystal."]}, "run_times": {"this_property": ["r²SCAN DFPT Raman tensors and χ⁽²⁾ with their ground state (8 atoms, 3×3×3 k-mesh, 4×4×4 k-mesh for the density and further k-points of its own for the field's response): 58 s on 16 vCPUs (Intel Xeon)."]}}